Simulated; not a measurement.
{"formula": "Tl4MoF7", "space_group": "C2/m", "property": "altermagnetism and spin splitting", "method": {"name": "r²SCAN+U (U = 2.7 eV on Mo)", "program": "dft", "known_error": "Its classing of a given order agreed with a second analysis for all 137 antiferromagnets in our tests, so it is as sure as the calculated order and structure."}, "notes": ["The values leave out spin–orbit coupling.", "The remaining notes are on the crystal's structure and ground state.", "The gap in r²SCAN+U may be too narrow, but a U on Mo or W can also open a gap in a crystal that is really a metal.", "r²SCAN+U can choose the wrong magnetic order, or give one to a crystal that really has none."], "values": {"is_altermagnet": false, "largest_spin_moment_within_a_sphere_μB": 1.73}, "structure": {"cell": {"a": 12.715, "b": 4.171, "c": 10.876, "beta": 120.93}, "sites": [["Tl", "4i", 0.1865, 0, 0.7959], ["Tl", "4i", 0.4041, 0, 0.5962], ["Mo", "2a", 0, 0, 0], ["F", "2b", 0, 0.5, 0], ["F", "4i", 0.0543, 0, 0.2128], ["F", "4i", 0.1817, 0, 0.0546], ["F", "4i", 0.2065, 0, 0.5695]], "relaxed_in": "r²SCAN+U (U = 2.7 eV on Mo)", "starting_structure": "a calculated one from the Alexandria database"}, "ground_state": {"method": "r²SCAN+U", "program": "dft", "energy_above_hull_meV_per_atom": 32, "magnetic_order": "antiferromagnetic"}, "notes_on_the_results": {"notes": ["In the calculated order, spins are opposed in all of the Mo–Mo pairs at 4.17 Å. The real crystal's pattern can be another.", "It isn't an altermagnet, since a translation takes one spin's atoms to the other's, which makes the two spins' bands the same at every k-point. None of the orders that were searched is one."]}}